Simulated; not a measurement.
{"material": "amorphous BeSiO₃ on SiGe", "family": "amorphous insulators on silicon, germanium and other cubic channels", "design": {"channel": "SiGe", "host": "Be", "guest": "Si", "share": 0.5, "nitrogen": 0}, "what": "one periodic stack of amorphous BeSiO₃ and SiGe(001), with two interfaces", "formula": "Be30Ge44O106Si74", "method": "A stack is periodic, with two abrupt interfaces on SiGe(001), and has no native oxide, interlayer, hydrogen or fixed charge. The insulator has just enough extra anions to take the electrons of the faces' cut bonds. The channel is an unstrained, ordered cell of eight atoms, and not a random alloy. The insulator was melted and quenched between the faces by the learned potential PET-MAD, with every mass set to 25 u, under restraints that keep the channel whole, its back bonds free of anions, the anions apart and the film unpolarised. Then r²SCAN relaxed it for up to about eight steps at one k-point, with the channel's inner planes held, and lined up the two sides by the potentials at their atoms. The insulator's edges are medians over 6 cells of the glass alone, which PET-MAD quenched and r²SCAN relaxed. They are from PBE0 with 1/ε∞ of exact exchange, in one snapshot of PET-MAD's zero-point and 300 K vibrations. The channel's edges are HSE06's at r²SCAN's lattice, with the valence edge raised as spin–orbit coupling raises r²SCAN's. The code is our DFT code, but for the channel's lattice and spin–orbit shift and the glass's ε∞, which are VASP's.", "check_against_measurements": {"summary": "This method failed its check, against internal photoemission from one group on 12 channels and photoemission from seven groups on silicon. Between channels, a change in the insulator's conduction edge over the channel's valence edge was 0.68 eV off (root mean square), where 0.5 was allowed and predicting no change gives 0.70. A change of insulator was 0.69 eV off for electrons, against 0.64, and 0.87 for holes, against 0.92. Without silica, both were about twice as far off as predicting no change. Against internal photoemission, the conduction edges of insulators other than silica lay 0.5 eV too low on silicon, on average, and 0.5 eV too high on germanium. Barriers for holes were 0.7 eV too high on average, and Al₂O₃'s and HfO₂'s on silicon 0.9 to 2.3 eV too high. Nine of the alloy channels weren't compared, SiGe among them. The channel's gap, which the barrier for electrons subtracts, is unchecked, as are the density, the permittivity and the bonds.", "properties": {}}, "caveats": ["The potential feels no long-range field, and it sets where the ions near the interface end up, and so the interface's dipole. Melting eight pairs again in r²SCAN moved their mean barriers by up to 0.7 eV, and the standard errors leave that out.", "A stack has a gap if r²SCAN gives it over 0.3 eV at its one k-point. The others are averaged in, and the mean is unsound if they are the majority.", "By our own rule, a cell is partly crystallised if its cations' strongest Bragg peak is over half a perfect crystal's. Glassy ones have 0.15 to 0.4 of it, and some lie between.", "The hybrid's gaps of these glasses can miss those of real films by about 2 eV either way. Silica's is 9.9 eV against a measured 8.9 (Afanas'ev and Stesmans, 2000)."], "this_stack": {"electron_barrier_ev": 4.098, "hole_barrier_ev": 4.004, "r2scan_gap_at_one_k_point_ev": 0.406}, "mean_of_all_stacks": {"electron_barrier_ev": 3.663, "hole_barrier_ev": 4.439, "percent_with_a_gap": 90.0}, "partly_crystallised": false, "strongest_bragg_peak_of_the_cations": 0.144, "mean_atom_of_the_channel_faces": {"bonds_to_insulator_anions": 2.0, "bonds_to_insulator_cations": 0.062, "bonds_along_the_face": 0.0, "share_with_under_four_bonds": 0.062}, "largest_force_left_ev_angstrom": 0.053, "quench_ps": 13.8, "structure_from_learned_potential": {"lattice_angstrom": [[11.106, 0.0, 0.0], [0.0, 11.106, 0.0], [0.0, 0.0, 32.062]], "sites_fractional": [["Si", 0.0006, 0.0063, 0.4199], ["Ge", 0.2034, 0.2066, 0.4295], ["Si", 0.0436, 0.5131, 0.4356], ["Ge", 0.2321, 0.7536, 0.4365], ["Si", 0.5402, 0.0477, 0.4392], ["Ge", 0.7567, 0.2635, 0.4308], ["Si", 0.4988, 0.4854, 0.4363], ["Ge", 0.7994, 0.7987, 0.4381], ["Si", 0.1233, 0.3719, 0.3879], ["Ge", 0.3799, 0.1201, 0.3929], ["Si", 0.1246, 0.8734, 0.3846], ["Ge", 0.3863, 0.6329, 0.3962], ["Si", 0.6166, 0.3771, 0.3874], ["Ge", 0.8774, 0.1386, 0.3831], ["Si", 0.627, 0.8836, 0.397], ["Ge", 0.8856, 0.6242, 0.3962], ["Si", 0.0065, 0.256, 0.3431], ["Ge", 0.2528, 0.0009, 0.346], ["Si", 0.0009, 0.7442, 0.3462], ["Ge", 0.2558, 0.5065, 0.349], ["Si", 0.4986, 0.2474, 0.3465], ["Ge", 0.7444, 0.0008, 0.347], ["Si", 0.5082, 0.7538, 0.3506], ["Ge", 0.7489, 0.5064, 0.349], ["Si", 0.1223, 0.125, 0.3031], ["Ge", 0.3778, 0.375, 0.3031], ["Si", 0.1223, 0.625, 0.3031], ["Ge", 0.3778, 0.875, 0.3031], ["Si", 0.6223, 0.125, 0.3031], ["Ge", 0.8778, 0.375, 0.3031], ["Si", 0.6223, 0.625, 0.3031], ["Ge", 0.8778, 0.875, 0.3031], ["Si", 0.0027, 0.0, 0.2598], ["Ge", 0.2472, 0.25, 0.2598], ["Si", 0.0027, 0.5, 0.2598], ["Ge", 0.2472, 0.75, 0.2598], ["Si", 0.5027, 0.0, 0.2598], ["Ge", 0.7472, 0.25, 0.2598], ["Si", 0.5027, 0.5, 0.2598], ["Ge", 0.7472, 0.75, 0.2598], ["Si", 0.1223, 0.375, 0.2165], ["Ge", 0.3778, 0.125, 0.2165], ["Si", 0.1223, 0.875, 0.2165], ["Ge", 0.3778, 0.625, 0.2165], ["Si", 0.6223, 0.375, 0.2165], ["Ge", 0.8778, 0.125, 0.2165], ["Si", 0.6223, 0.875, 0.2165], ["Ge", 0.8778, 0.625, 0.2165], ["Si", 0.0027, 0.25, 0.1732], ["Ge", 0.2472, 0.0, 0.1732], ["Si", 0.0027, 0.75, 0.1732], ["Ge", 0.2472, 0.5, 0.1732], ["Si", 0.5027, 0.25, 0.1732], ["Ge", 0.7472, 0.0, 0.1732], ["Si", 0.5027, 0.75, 0.1732], ["Ge", 0.7472, 0.5, 0.1732], ["Si", 0.1223, 0.125, 0.1299], ["Ge", 0.3778, 0.375, 0.1299], ["Si", 0.1223, 0.625, 0.1299], ["Ge", 0.3778, 0.875, 0.1299], ["Si", 0.6223, 0.125, 0.1299], ["Ge", 0.8778, 0.375, 0.1299], ["Si", 0.6223, 0.625, 0.1299], ["Ge", 0.8778, 0.875, 0.1299], ["Si", 0.005, 0.0038, 0.0864], ["Ge", 0.2529, 0.2489, 0.086], ["Si", 0.9971, 0.5009, 0.0882], ["Ge", 0.2484, 0.752, 0.0861], ["Si", 0.5043, 0.0023, 0.0847], ["Ge", 0.7498, 0.2505, 0.0842], ["Si", 0.5031, 0.4981, 0.0855], ["Ge", 0.7464, 0.7466, 0.0862], ["Si", 0.1203, 0.3793, 0.0474], ["Ge", 0.392, 0.1361, 0.04], ["Si", 0.1233, 0.8789, 0.0432], ["Ge", 0.3779, 0.627, 0.0424], ["Si", 0.6318, 0.3841, 0.0418], ["Ge", 0.8943, 0.133, 0.0398], ["Si", 0.6257, 0.8742, 0.0419], ["Ge", 0.8728, 0.6176, 0.0436], ["Si", 0.0472, 0.24, 0.9977], ["Ge", 0.2436, 0.0194, 0.999], ["Si", 0.9983, 0.7463, 0.0052], ["Ge", 0.2044, 0.539, 0.0047], ["Si", 0.5309, 0.2533, 0.9962], ["Ge", 0.7969, 0.9625, 0.0031], ["Si", 0.5214, 0.7305, 0.0004], ["Ge", 0.7373, 0.523, 0.9867], ["O", 0.1157, 0.6154, 0.5403], ["O", 0.3246, 0.2077, 0.6123], ["O", 0.2282, 0.2534, 0.481], ["O", 0.6724, 0.4261, 0.6767], ["O", 0.0721, 0.4884, 0.901], ["Si", 0.0871, 0.5344, 0.8532], ["O", 0.8043, 0.3448, 0.8699], ["O", 0.4723, 0.7574, 0.8794], ["O", 0.9778, 0.8664, 0.9025], ["O", 0.0302, 0.322, 0.9558], ["Si", 0.4697, 0.736, 0.65], ["O", 0.8503, 0.4593, 0.7278], ["O", 0.2602, 0.4388, 0.5286], ["Si", 0.7537, 0.3003, 0.5519], ["Be", 0.4297, 0.9128, 0.9414], ["O", 0.8828, 0.2552, 0.7971], ["O", 0.0558, 0.9158, 0.8265], ["O", 0.5047, 0.0611, 0.4881], ["O", 0.5065, 0.2158, 0.7535], ["Si", 0.7054, 0.4894, 0.7229], ["O", 0.0215, 0.2436, 0.8612], ["Be", 0.0655, 0.9958, 0.6607], ["O", 0.7733, 0.861, 0.7243], ["O", 0.6277, 0.1462, 0.9823], ["Be", 0.2357, 0.9779, 0.9029], ["Be", 0.3504, 0.5247, 0.5712], ["O", 0.6861, 0.4177, 0.9459], ["O", 0.5975, 0.5347, 0.4676], ["O", 0.2356, 0.4507, 0.9604], ["Si", 0.2167, 0.4044, 0.7092], ["Si", 0.6463, 0.0742, 0.9377], ["Si", 0.9363, 0.1659, 0.7605], ["O", 0.2466, 0.5786, 0.6077], ["Si", 0.353, 0.8769, 0.765], ["Si", 0.1101, 0.472, 0.528], ["O", 0.0816, 0.6881, 0.8578], ["Si", 0.6685, 0.2772, 0.8676], ["O", 0.4216, 0.9835, 0.7436], ["O", 0.3981, 0.4027, 0.4602], ["O", 0.0064, 0.8221, 0.5186], ["O", 0.183, 0.7931, 0.5769], ["Si", 0.5781, 0.9735, 0.664], ["O", 0.0183, 0.8579, 0.7458], ["Si", 0.5236, 0.1531, 0.528], ["Si", 0.1922, 0.1374, 0.6063], ["Si", 0.2411, 0.8787, 0.6154], ["Si", 0.9095, 0.9216, 0.7227], ["O", 0.2324, 0.9311, 0.7886], ["Be", 0.6481, 0.5205, 0.51], ["O", 0.0991, 0.6548, 0.985], ["O", 0.2019, 0.076, 0.8689], ["O", 0.2343, 0.8022, 0.4871], ["Be", 0.6749, 0.069, 0.8181], ["O", 0.6533, 0.2189, 0.5273], ["Be", 0.6006, 0.2886, 0.7782], ["O", 0.4642, 0.5968, 0.7522], ["O", 0.244, 0.5363, 0.7286], ["O", 0.5618, 0.8203, 0.6795], ["O", 0.631, 0.0236, 0.7776], ["O", 0.8166, 0.7707, 0.635], ["O", 0.7732, 0.9969, 0.9476], ["O", 0.8304, 0.5807, 0.9419], ["O", 0.5485, 0.6735, 0.6146], ["Be", 0.5762, 0.523, 0.8704], ["O", 0.7538, 0.7994, 0.9024], ["O", 0.1333, 0.625, 0.4368], ["O", 0.8623, 0.0386, 0.7549], ["Si", 0.7596, 0.4101, 0.6367], ["O", 0.7498, 0.4383, 0.5309], ["Si", 0.1651, 0.2158, 0.8625], ["Be", 0.7772, 0.8824, 0.6091], ["Si", 0.8787, 0.664, 0.6109], ["O", 0.7923, 0.5398, 0.6116], ["O", 0.9102, 0.2332, 0.7173], ["Be", 0.6917, 0.7597, 0.7062], ["Be", 0.7625, 0.5591, 0.5603], ["O", 0.7067, 0.5679, 0.88], ["O", 0.4907, 0.5473, 0.9167], ["O", 0.2727, 0.0092, 0.5943], ["O", 0.6893, 0.6303, 0.7169], ["Be", 0.339, 0.5186, 0.6402], ["O", 0.6287, 0.6451, 0.9848], ["Be", 0.5285, 0.0727, 0.7471], ["Si", 0.4174, 0.6707, 0.9151], ["O", 0.0208, 0.6455, 0.6188], ["O", 0.3097, 0.7711, 0.7321], ["O", 0.4188, 0.8009, 0.8022], ["Si", 0.5293, 0.6948, 0.5635], ["Be", 0.1837, 0.2233, 0.7735], ["Be", 0.3517, 0.3344, 0.6262], ["O", 0.6418, 0.6159, 0.5446], ["Si", 0.7451, 0.8446, 0.852], ["O", 0.2131, 0.5042, 0.8327], ["O", 0.5686, 0.377, 0.8783], ["O", 0.4091, 0.4418, 0.6051], ["O", 0.1348, 0.13, 0.9831], ["Be", 0.5006, 0.5048, 0.7853], ["O", 0.6318, 0.4252, 0.7625], ["Be", 0.399, 0.2956, 0.76], ["Si", 0.9928, 0.8171, 0.856], ["O", 0.4464, 0.7711, 0.9566], ["Be", 0.2048, 0.7375, 0.8835], ["O", 0.8792, 0.2365, 0.5507], ["O", 0.9402, 0.9774, 0.6788], ["Be", 0.712, 0.9902, 0.7411], ["Si", 0.9332, 0.3672, 0.7009], ["Si", 0.8705, 0.8024, 0.5315], ["Si", 0.1386, 0.6551, 0.5891], ["Be", 0.1928, 0.949, 0.8371], ["Si", 0.9223, 0.3289, 0.8384], ["Be", 0.542, 0.411, 0.9296], ["O", 0.4583, 0.0338, 0.6483], ["O", 0.1163, 0.1826, 0.568], ["O", 0.3664, 0.8162, 0.629], ["O", 0.0765, 0.1428, 0.769], ["O", 0.5431, 0.8362, 0.5558], ["O", 0.2758, 0.6588, 0.9117], ["Be", 0.0955, 0.9059, 0.7793], ["Si", 0.3309, 0.3385, 0.4997], ["Be", 0.407, 0.0859, 0.6082], ["O", 0.8996, 0.8378, 0.9792], ["Si", 0.3529, 0.6336, 0.7256], ["O", 0.2254, 0.2657, 0.8188], ["Si", 0.1392, 0.3901, 0.9295], ["O", 0.0456, 0.4567, 0.4823], ["Si", 0.5103, 0.7281, 0.8309], ["O", 0.074, 0.397, 0.7047], ["O", 0.6425, 0.7817, 0.8249], ["O", 0.4255, 0.2616, 0.5265], ["Be", 0.7581, 0.6616, 0.9091], ["O", 0.1192, 0.118, 0.6481], ["O", 0.4108, 0.6276, 0.5477], ["O", 0.7372, 0.988, 0.8506], ["O", 0.7817, 0.7716, 0.4916], ["O", 0.892, 0.3698, 0.6525], ["O", 0.2628, 0.294, 0.7402], ["O", 0.8151, 0.8965, 0.5638], ["O", 0.659, 0.9527, 0.6208], ["O", 0.3972, 0.6255, 0.6744], ["O", 0.1428, 0.884, 0.6503], ["O", 0.8684, 0.7824, 0.8338], ["O", 0.4716, 0.3224, 0.9584], ["Be", 0.1379, 0.7902, 0.5212], ["O", 0.2975, 0.9694, 0.9472], ["O", 0.4093, 0.3952, 0.7933], ["O", 0.5355, 0.9866, 0.931], ["Be", 0.7673, 0.4772, 0.9104], ["O", 0.6351, 0.041, 0.7031], ["O", 0.9759, 0.4642, 0.8295], ["Be", 0.0091, 0.266, 0.562], ["O", 0.0401, 0.4028, 0.5625], ["O", 0.7067, 0.3254, 0.6004], ["Be", 0.2906, 0.4019, 0.8171], ["O", 0.0961, 0.0932, 0.4442], ["O", 0.5165, 0.5806, 0.8293], ["O", 0.5066, 0.0731, 0.5697], ["O", 0.6506, 0.1369, 0.4319], ["O", 0.65, 0.2187, 0.8216], ["Be", 0.5769, 0.9485, 0.5787], ["O", 0.9037, 0.9224, 0.4442], ["O", 0.8642, 0.6683, 0.5589], ["O", 0.6675, 0.1717, 0.9018], ["O", 0.234, 0.8673, 0.8751], ["O", 0.2915, 0.3995, 0.6659], ["Be", 0.8597, 0.8707, 0.928], ["O", 0.2148, 0.2944, 0.9013]]}, "structure_after_r2scan": {"lattice_angstrom": [[11.106, 0.0, 0.0], [0.0, 11.106, 0.0], [0.0, 0.0, 32.062]], "sites_fractional": [["Si", 0.9928, 0.0066, 0.4195], ["Ge", 0.1967, 0.2075, 0.4286], ["Si", 0.0383, 0.5138, 0.4343], ["Ge", 0.2259, 0.7531, 0.4377], ["Si", 0.5312, 0.0458, 0.439], ["Ge", 0.7523, 0.2573, 0.441], ["Si", 0.4968, 0.4775, 0.4355], ["Ge", 0.792, 0.7976, 0.4376], ["Si", 0.1176, 0.3714, 0.3872], ["Ge", 0.374, 0.1207, 0.393], ["Si", 0.1212, 0.873, 0.3843], ["Ge", 0.3836, 0.6292, 0.3956], ["Si", 0.6202, 0.3695, 0.3875], ["Ge", 0.8631, 0.1478, 0.384], ["Si", 0.6226, 0.8828, 0.3971], ["Ge", 0.8795, 0.6242, 0.3966], ["Si", 0.0023, 0.2513, 0.3434], ["Ge", 0.2508, 0.9995, 0.3459], ["Si", 0.9987, 0.7417, 0.3468], ["Ge", 0.2528, 0.5033, 0.3489], ["Si", 0.4977, 0.2462, 0.3469], ["Ge", 0.7434, 0.9995, 0.3477], ["Si", 0.5063, 0.7527, 0.3504], ["Ge", 0.747, 0.5031, 0.349], ["Si", 0.1223, 0.125, 0.3031], ["Ge", 0.3778, 0.375, 0.3031], ["Si", 0.1223, 0.625, 0.3031], ["Ge", 0.3778, 0.875, 0.3031], ["Si", 0.6223, 0.125, 0.3031], ["Ge", 0.8778, 0.375, 0.3031], ["Si", 0.6223, 0.625, 0.3031], ["Ge", 0.8778, 0.875, 0.3031], ["Si", 0.0027, 0.0, 0.2598], ["Ge", 0.2472, 0.25, 0.2598], ["Si", 0.0027, 0.5, 0.2598], ["Ge", 0.2472, 0.75, 0.2598], ["Si", 0.5027, 0.0, 0.2598], ["Ge", 0.7472, 0.25, 0.2598], ["Si", 0.5027, 0.5, 0.2598], ["Ge", 0.7472, 0.75, 0.2598], ["Si", 0.1223, 0.375, 0.2165], ["Ge", 0.3778, 0.125, 0.2165], ["Si", 0.1223, 0.875, 0.2165], ["Ge", 0.3778, 0.625, 0.2165], ["Si", 0.6223, 0.375, 0.2165], ["Ge", 0.8778, 0.125, 0.2165], ["Si", 0.6223, 0.875, 0.2165], ["Ge", 0.8778, 0.625, 0.2165], ["Si", 0.0027, 0.25, 0.1732], ["Ge", 0.2472, 0.0, 0.1732], ["Si", 0.0027, 0.75, 0.1732], ["Ge", 0.2472, 0.5, 0.1732], ["Si", 0.5027, 0.25, 0.1732], ["Ge", 0.7472, 0.0, 0.1732], ["Si", 0.5027, 0.75, 0.1732], ["Ge", 0.7472, 0.5, 0.1732], ["Si", 0.1223, 0.125, 0.1299], ["Ge", 0.3778, 0.375, 0.1299], ["Si", 0.1223, 0.625, 0.1299], ["Ge", 0.3778, 0.875, 0.1299], ["Si", 0.6223, 0.125, 0.1299], ["Ge", 0.8778, 0.375, 0.1299], ["Si", 0.6223, 0.625, 0.1299], ["Ge", 0.8778, 0.875, 0.1299], ["Si", 0.0045, 0.0037, 0.0866], ["Ge", 0.2523, 0.249, 0.0862], ["Si", 0.9959, 0.5008, 0.0886], ["Ge", 0.2476, 0.7513, 0.0863], ["Si", 0.5029, 0.0026, 0.085], ["Ge", 0.749, 0.2497, 0.0847], ["Si", 0.5011, 0.4977, 0.0857], ["Ge", 0.7454, 0.746, 0.0866], ["Si", 0.1167, 0.3769, 0.048], ["Ge", 0.3881, 0.1331, 0.0396], ["Si", 0.1209, 0.8765, 0.0436], ["Ge", 0.3721, 0.6228, 0.042], ["Si", 0.6271, 0.3796, 0.0422], ["Ge", 0.8888, 0.1293, 0.0397], ["Si", 0.621, 0.8713, 0.042], ["Ge", 0.8699, 0.6152, 0.0436], ["Si", 0.0418, 0.2347, 0.9995], ["Ge", 0.239, 0.0146, 0.0002], ["Si", 0.9958, 0.7446, 0.0066], ["Ge", 0.1984, 0.5337, 0.0038], ["Si", 0.5259, 0.2489, 0.997], ["Ge", 0.7918, 0.9582, 0.0041], ["Si", 0.517, 0.7257, 0.0012], ["Ge", 0.731, 0.5166, 0.9897], ["O", 0.0999, 0.6061, 0.5407], ["O", 0.3078, 0.1992, 0.6115], ["O", 0.2184, 0.2529, 0.4805], ["O", 0.6601, 0.4191, 0.6771], ["O", 0.0602, 0.4759, 0.9009], ["Si", 0.0779, 0.5222, 0.8533], ["O", 0.7966, 0.3315, 0.8685], ["O", 0.4611, 0.7487, 0.8795], ["O", 0.9688, 0.8548, 0.904], ["O", 0.0204, 0.3135, 0.9571], ["Si", 0.457, 0.7262, 0.6497], ["O", 0.8384, 0.4493, 0.7281], ["O", 0.2507, 0.4365, 0.5275], ["Si", 0.7407, 0.2941, 0.5525], ["Be", 0.4224, 0.9071, 0.9427], ["O", 0.8719, 0.2448, 0.7958], ["O", 0.0442, 0.902, 0.8276], ["O", 0.4922, 0.0573, 0.4879], ["O", 0.4951, 0.2063, 0.7535], ["Si", 0.6937, 0.4803, 0.7237], ["O", 0.0107, 0.2288, 0.8601], ["Be", 0.0548, 0.9849, 0.6614], ["O", 0.7599, 0.8515, 0.7248], ["O", 0.6239, 0.1431, 0.9831], ["Be", 0.2276, 0.9678, 0.9034], ["Be", 0.3373, 0.518, 0.571], ["O", 0.6795, 0.4119, 0.9478], ["O", 0.593, 0.5311, 0.4668], ["O", 0.2257, 0.4421, 0.9598], ["Si", 0.2034, 0.3947, 0.7091], ["Si", 0.64, 0.0688, 0.939], ["Si", 0.925, 0.156, 0.7591], ["O", 0.2325, 0.5718, 0.6078], ["Si", 0.3417, 0.8652, 0.7653], ["Si", 0.0995, 0.4646, 0.5268], ["O", 0.0719, 0.6759, 0.859], ["Si", 0.6607, 0.2685, 0.8678], ["O", 0.4085, 0.9743, 0.7447], ["O", 0.394, 0.398, 0.4599], ["O", 0.9936, 0.8182, 0.5193], ["O", 0.1684, 0.7853, 0.5769], ["Si", 0.562, 0.9646, 0.6639], ["O", 0.0036, 0.8417, 0.7473], ["Si", 0.5094, 0.1475, 0.5283], ["Si", 0.1766, 0.1267, 0.6056], ["Si", 0.2289, 0.8691, 0.6155], ["Si", 0.8979, 0.9091, 0.7237], ["O", 0.22, 0.9144, 0.7894], ["Be", 0.6406, 0.5166, 0.5096], ["O", 0.0943, 0.6516, 0.9853], ["O", 0.1916, 0.0641, 0.8688], ["O", 0.223, 0.8003, 0.4885], ["Be", 0.6656, 0.0608, 0.8181], ["O", 0.6394, 0.2122, 0.5285], ["Be", 0.5889, 0.2784, 0.7789], ["O", 0.4512, 0.5821, 0.7516], ["O", 0.2297, 0.5279, 0.7277], ["O", 0.5468, 0.8112, 0.6796], ["O", 0.6207, 0.0153, 0.7777], ["O", 0.8024, 0.7648, 0.6349], ["O", 0.7678, 0.9925, 0.9485], ["O", 0.8212, 0.5781, 0.944], ["O", 0.5367, 0.6652, 0.6143], ["Be", 0.5708, 0.5156, 0.871], ["O", 0.7423, 0.7956, 0.9042], ["O", 0.1317, 0.6227, 0.436], ["O", 0.852, 0.0279, 0.7549], ["Si", 0.747, 0.404, 0.637], ["O", 0.7375, 0.4326, 0.5319], ["Si", 0.1545, 0.2038, 0.8623], ["Be", 0.7613, 0.8751, 0.6089], ["Si", 0.8649, 0.6581, 0.611], ["O", 0.7782, 0.5339, 0.6118], ["O", 0.8938, 0.2221, 0.716], ["Be", 0.6771, 0.7507, 0.7073], ["Be", 0.7485, 0.553, 0.561], ["O", 0.6999, 0.5628, 0.8817], ["O", 0.4849, 0.5407, 0.9176], ["O", 0.2591, 0.9994, 0.5941], ["O", 0.6768, 0.6214, 0.718], ["Be", 0.3237, 0.5093, 0.6399], ["O", 0.6228, 0.6392, 0.986], ["Be", 0.5161, 0.0633, 0.7477], ["Si", 0.4102, 0.6631, 0.9162], ["O", 0.0066, 0.6377, 0.6189], ["O", 0.3, 0.7604, 0.7318], ["O", 0.4108, 0.789, 0.8016], ["Si", 0.5166, 0.6884, 0.5633], ["Be", 0.1733, 0.2141, 0.7733], ["Be", 0.3357, 0.3257, 0.6256], ["O", 0.6297, 0.611, 0.5443], ["Si", 0.7357, 0.8373, 0.8533], ["O", 0.2056, 0.4936, 0.8337], ["O", 0.5635, 0.3704, 0.8792], ["O", 0.3937, 0.4332, 0.6047], ["O", 0.133, 0.1281, 0.9849], ["Be", 0.4903, 0.4942, 0.7857], ["O", 0.6209, 0.4147, 0.763], ["Be", 0.3883, 0.287, 0.7601], ["Si", 0.9825, 0.8038, 0.8577], ["O", 0.4414, 0.7648, 0.9571], ["Be", 0.1957, 0.7259, 0.8852], ["O", 0.8653, 0.2285, 0.5508], ["O", 0.9311, 0.9647, 0.6801], ["Be", 0.6998, 0.9815, 0.7408], ["Si", 0.9196, 0.3571, 0.7008], ["Si", 0.8574, 0.7975, 0.5317], ["Si", 0.1239, 0.6467, 0.589], ["Be", 0.1812, 0.9356, 0.838], ["Si", 0.9131, 0.3162, 0.8374], ["Be", 0.5367, 0.4047, 0.9306], ["O", 0.4423, 0.0255, 0.6484], ["O", 0.0996, 0.1666, 0.567], ["O", 0.3545, 0.806, 0.6282], ["O", 0.0657, 0.1356, 0.7671], ["O", 0.5291, 0.8297, 0.5556], ["O", 0.2683, 0.6501, 0.9139], ["Be", 0.0831, 0.8872, 0.7806], ["Si", 0.3227, 0.336, 0.499], ["Be", 0.3913, 0.0777, 0.6081], ["O", 0.8937, 0.8347, 0.9807], ["Si", 0.3411, 0.6223, 0.7251], ["O", 0.2154, 0.2548, 0.8188], ["Si", 0.1285, 0.3793, 0.9298], ["O", 0.0365, 0.4546, 0.4807], ["Si", 0.5012, 0.719, 0.8314], ["O", 0.0607, 0.3843, 0.7058], ["O", 0.6326, 0.7751, 0.8262], ["O", 0.4133, 0.2575, 0.5266], ["Be", 0.7488, 0.658, 0.9111], ["O", 0.1052, 0.1075, 0.6478], ["O", 0.3983, 0.6207, 0.5479], ["O", 0.7302, 0.9806, 0.8503], ["O", 0.7721, 0.7679, 0.491], ["O", 0.8801, 0.3651, 0.6523], ["O", 0.2526, 0.2867, 0.7405], ["O", 0.7989, 0.8905, 0.5637], ["O", 0.6424, 0.9441, 0.6208], ["O", 0.3848, 0.6151, 0.6738], ["O", 0.1332, 0.8739, 0.6512], ["O", 0.8572, 0.7696, 0.8361], ["O", 0.4648, 0.3158, 0.9589], ["Be", 0.1258, 0.7914, 0.5224], ["O", 0.29, 0.963, 0.9478], ["O", 0.4006, 0.3838, 0.7945], ["O", 0.5294, 0.9804, 0.9334], ["Be", 0.7578, 0.4776, 0.9142], ["O", 0.6209, 0.0309, 0.7029], ["O", 0.9695, 0.4506, 0.8286], ["Be", 0.9968, 0.2544, 0.5602], ["O", 0.0321, 0.3893, 0.5604], ["O", 0.694, 0.319, 0.6009], ["Be", 0.2815, 0.3899, 0.818], ["O", 0.0878, 0.0948, 0.4428], ["O", 0.5101, 0.5718, 0.8294], ["O", 0.4906, 0.0663, 0.5697], ["O", 0.6399, 0.1367, 0.4319], ["O", 0.637, 0.2092, 0.8219], ["Be", 0.5608, 0.942, 0.5786], ["O", 0.8962, 0.9221, 0.4431], ["O", 0.8503, 0.6632, 0.559], ["O", 0.6583, 0.1634, 0.9021], ["O", 0.2238, 0.8558, 0.8762], ["O", 0.2762, 0.3902, 0.6655], ["Be", 0.851, 0.8651, 0.9294], ["O", 0.2022, 0.2822, 0.9016]]}, "definitions": "The barrier for holes is the channel's valence edge less the insulator's, and that for electrons is the insulator's conduction edge less the channel's. By our own rule, the glass's valence edge passes over one filled level for every 20 anions, which in oxides usually puts it 0.2 to 0.7 eV under the highest, and with nitrogen can put it further. Its conduction edge passes over up to as many empty levels that are spread over fewer than ten atoms.", "run_times": ["r²SCAN and HSE06 on the channel's crystal in our DFT code (8 atoms): 40 s on 16 vCPUs (AMD EPYC).", "melt, quench and vibrations of the glass with PET-MAD, 6 runs (130 atoms): 3,384 to 3,526 s each on 4 vCPUs (AMD EPYC).", "r²SCAN relaxation of the glass in our DFT code, 6 runs (130 atoms): 120 to 765 s each on 16 vCPUs (AMD EPYC, Intel Xeon).", "levels of the glass in our DFT code, once with HSE06 and twice with dielectric-dependent PBE0, 6 runs (130 atoms): 273 to 659 s each on 16 vCPUs (AMD EPYC, Intel Xeon).", "melt and quench of the insulator on the channel with PET-MAD, 10 runs (254 atoms): 1,217 to 1,879 s each on 16 vCPUs (AMD EPYC).", "r²SCAN relaxation of the stack in our DFT code, 10 runs (254 atoms): 165 to 442 s each on 16 vCPUs (AMD EPYC, Intel Xeon)."]}